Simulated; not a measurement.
{"material": "amorphous La₉₅Zr₅ oxide", "family": "amorphous high-κ oxides", "design": {"base": "La", "second": "Zr", "second_percent": 5, "third": null, "third_percent": 0, "fourth": null, "fourth_percent": 0, "nitrogen": 0}, "nominal_atomic_percent": {"La": 37.62, "O": 60.4, "Zr": 1.98}, "method": "One cell of this glass, which learned potentials quenched from the melt and DFT then relaxed. One cell's values scatter about the glass's. Springs kept the hot anions from pairing. So fast a quench leaves more disorder than a real glass has, and the composition may really crystallise or unmix. VASP then calculated the cells in r²SCAN+rVV10 at one k-point, without spin. A cell counts as relaxed if no force is over 0.15 eV/Å. A learned potential proposes how the ions follow a strain or a field, and directions in which it slides are pinned. That can leave one cell's modulus a fifth too high. The moduli are Voigt's averages, an upper bound. Neighbours are counted within 1.32 times the cation's usual distance to its three nearest anions, and their means are over the cations. The mean bond length averages each kind of bond's median. The formation energy is from the elements' crystals and molecules, whose runs had their own cutoff and k-meshes, with no correction. The electrons' responses are plain r²SCAN's. The spectrum is of independent electrons on a finer mesh, with the empty bands raised by HSE06's shift. Tauc's line is fitted where α is 30,000 to 200,000 per cm, and no gap is given where it ends well below the cells' lowest transitions. The index is at 633 nm, from ε∞ in a finite field, with that spectrum's dispersion.", "check_against_measurements": {"summary": "Against measurements on dense films and bulk glasses of oxides and oxynitrides, this method's mean error, and its root-mean-square error in a change, were: density 1% low and 5% (45 cases); Young's modulus 18% low and 21% (29 cases); index 1% high and 3% (34 cases); dielectric constant κ 3% low and 37% (76 cases); Tauc gap 13% low and 23% (31 cases, and 1 with no value). Over amorphous materials of all sorts, they were 1% high and 2% for 50 bond lengths, and 1% high and 13% for 53 coordination numbers. No formation energy or thermal conductivity was compared.", "properties": {"density": {"bar": "met", "least_change_taken_as_resolved": "12%"}, "Young's modulus": {"bar": "missed, with an error in a change of 21% (23% among films), against a bar of 11% and 64% for predicting no change", "least_change_taken_as_resolved": "26%"}, "refractive index": {"bar": "missed, with an error in a change of 4.1% among films, against a bar of 3.5% and 19% for predicting no change", "least_change_taken_as_resolved": "7%"}, "dielectric constant κ": {"bar": "missed, with an error in a change of 37% (45% among films), against a bar of 15% and 90% for predicting no change", "least_change_taken_as_resolved": "57%"}, "Tauc gap": {"bar": "missed, with an error in a change of 23%, against a bar of 9% and 39% for predicting no change", "least_change_taken_as_resolved": "26%"}, "mean bond length": {"bar": "missed, with an error in a change of 2.7% among films, against a bar of 2% and 22% for predicting no change", "least_change_taken_as_resolved": "4%"}, "mean coordination number": {"bar": "missed, with an error in a change of 13% (15% among films), against a bar of 10% and 69% for predicting no change", "least_change_taken_as_resolved": "17%"}}}, "known_limit": "In the comparison with measurements, five of nine films with much La or Zr had a calculated κ of 1.6 to 1.8 times the measured one, though two of LaLuO₃ had a third too little. So a rise in κ that comes from adding either may not be real.", "atoms_in_the_cell": {"La": 38, "O": 61, "Zr": 2}, "density_g_per_cm3": 6.193, "youngs_modulus_gpa": 68.238, "mean_coordination": 6.2, "mean_bond_length_angstrom": 2.426, "formation_energy_ev_per_atom": -3.655, "static_dielectric_constant": 28.655, "refractive_index": 2.092, "tauc_gap_ev": 5.023, "bulk_modulus_gpa": 64.763, "shear_modulus_gpa": 25.762, "electronic_dielectric_constant": 4.229, "hse06_gap_between_levels_at_gamma_ev": 4.853, "failures": [], "structure_from_the_learned_potential": {"cubic_cell_side_angstrom": 11.948, "positions_angstrom": {"La": [[8.117, 3.478, 3.104], [1.628, 6.32, 4.115], [5.037, 6.638, 3.035], [5.771, 0.86, 2.226], [11.853, 2.665, 5.084], [8.393, 2.577, 6.511], [11.123, 9.003, 2.712], [5.905, 11.095, 9.153], [0.337, 8.963, 6.437], [5.251, 2.674, 8.543], [5.732, 8.728, 6.339], [3.433, 2.971, 4.958], [11.631, 5.37, 7.395], [2.603, 0.035, 7.144], [7.83, 1.323, 11.163], [5.709, 7.293, 10.147], [10.193, 11.748, 8.749], [5.883, 0.272, 5.593], [11.488, 2.46, 10.685], [5.376, 3.99, 0.466], [9.772, 11.29, 5.146], [8.707, 4.787, 9.683], [2.78, 8.674, 9.207], [2.264, 4.822, 9.997], [7.967, 6.653, 0.86], [6.105, 5.299, 6.545], [11.236, 5.199, 1.588], [8.744, 10.011, 11.878], [2.289, 11.31, 3.189], [2.516, 7.241, 0.725], [2.045, 3.234, 1.827], [10.918, 0.792, 2.019], [8.779, 8.551, 8.452], [9.106, 6.538, 4.985], [3.401, 0.931, 11.164], [5.121, 9.651, 1.006], [11.22, 7.294, 10.783], [0.347, 10.688, 11.295]], "O": [[1.367, 10.251, 8.175], [5.59, 2.06, 10.846], [5.904, 10.707, 3.229], [10.573, 9.609, 10.109], [11.617, 2.865, 0.971], [7.225, 3.959, 8.053], [7.104, 1.611, 4.155], [1.142, 1.374, 3.118], [6.68, 11.459, 0.214], [6.776, 5.2, 10.928], [1.549, 6.706, 8.367], [1.34, 8.632, 11.067], [4.242, 2.65, 2.475], [3.465, 6.688, 10.549], [5.335, 7.261, 0.617], [10.19, 10.065, 7.156], [3.894, 4.62, 8.121], [0.629, 4.274, 3.437], [3.106, 5.416, 2.213], [10.103, 6.583, 8.802], [9.281, 10.855, 2.638], [6.556, 9.065, 8.457], [4.16, 5.642, 5.165], [9.342, 2.456, 9.713], [8.246, 11.167, 9.698], [10.028, 1.805, 3.888], [3.028, 3.19, 11.572], [3.528, 8.536, 2.495], [9.409, 8.74, 4.256], [3.902, 0.735, 8.92], [10.255, 0.277, 11.639], [0.883, 5.684, 11.775], [4.524, 9.602, 10.559], [0.178, 10.419, 4.644], [9.776, 5.439, 11.647], [11.459, 6.972, 5.494], [4.647, 10.648, 7.087], [7.662, 7.047, 6.884], [10.218, 4.036, 6.188], [10.173, 8.227, 0.726], [3.643, 11.708, 1.276], [0.534, 7.152, 2.294], [7.245, 2.456, 1.161], [10.136, 0.993, 6.754], [9.298, 5.654, 2.78], [7.519, 10.457, 5.461], [1.765, 1.946, 6.275], [3.652, 0.474, 4.811], [1.143, 0.745, 10.46], [1.647, 4.854, 6.058], [6.785, 0.981, 7.736], [7.387, 8.869, 1.589], [7.649, 4.525, 5.109], [7.99, 7.97, 10.693], [2.388, 7.845, 5.893], [0.18, 4.085, 9.252], [0.396, 10.807, 1.655], [6.716, 7.83, 4.248], [4.558, 7.28, 7.792], [5.203, 2.746, 6.178], [6.548, 5.083, 2.118]], "Zr": [[7.613, 9.561, 3.49], [3.008, 6.155, 6.953]]}}, "structure_relaxed_by_dft": {"cubic_cell_side_angstrom": 11.995, "positions_angstrom": {"La": [[8.108, 3.446, 3.178], [1.624, 6.317, 4.14], [5.042, 6.685, 3.056], [5.8, 0.837, 2.119], [11.905, 2.68, 5.096], [8.572, 2.611, 6.869], [11.168, 9.02, 2.748], [5.957, 11.126, 9.208], [0.369, 8.98, 6.457], [5.231, 2.693, 8.591], [5.76, 8.754, 6.382], [3.445, 2.928, 4.911], [11.707, 5.433, 7.44], [2.645, 0.027, 7.161], [7.862, 1.36, 11.117], [5.72, 7.316, 10.185], [10.38, 11.724, 8.796], [5.93, 0.322, 5.613], [11.486, 2.518, 10.718], [5.391, 4.005, 0.491], [9.843, 11.319, 5.188], [8.712, 4.932, 9.749], [2.783, 8.697, 9.249], [2.262, 4.864, 10.022], [7.973, 6.677, 0.898], [6.156, 5.283, 6.551], [11.256, 5.217, 1.612], [8.784, 10.06, 11.914], [2.283, 11.358, 3.18], [2.514, 7.249, 0.74], [2.019, 3.271, 1.782], [10.93, 0.805, 2.023], [8.816, 8.613, 8.493], [9.14, 6.573, 5.015], [3.393, 0.969, 11.213], [5.123, 9.666, 0.99], [11.261, 7.337, 10.862], [0.374, 10.739, 11.378]], "O": [[1.377, 10.311, 8.192], [5.585, 2.073, 10.911], [5.937, 10.752, 3.172], [10.657, 9.625, 10.187], [11.603, 2.883, 0.967], [7.189, 4.027, 8.183], [6.949, 1.612, 4.003], [1.145, 1.389, 3.092], [6.707, 11.478, 0.075], [6.801, 5.253, 11.025], [1.588, 6.744, 8.384], [1.358, 8.68, 11.134], [4.217, 2.602, 2.312], [3.476, 6.719, 10.605], [5.359, 7.273, 0.64], [10.28, 10.064, 7.197], [3.915, 4.668, 8.168], [0.623, 4.284, 3.449], [3.116, 5.419, 2.248], [10.181, 6.665, 8.849], [9.292, 10.894, 2.658], [6.583, 9.097, 8.493], [4.199, 5.683, 5.202], [9.355, 2.555, 9.622], [8.355, 11.18, 9.65], [10.059, 1.776, 3.932], [3.008, 3.232, 11.572], [3.536, 8.557, 2.484], [9.43, 8.774, 4.274], [3.893, 0.721, 8.973], [10.248, 0.315, 11.676], [0.89, 5.674, 11.854], [4.561, 9.593, 10.577], [0.199, 10.446, 4.667], [9.798, 5.472, 11.715], [11.497, 6.998, 5.499], [4.701, 10.707, 7.09], [7.697, 7.055, 6.922], [10.344, 4.01, 6.311], [10.211, 8.271, 0.756], [3.591, 11.67, 1.203], [0.529, 7.175, 2.313], [7.354, 2.446, 1.122], [10.241, 0.947, 6.834], [9.323, 5.671, 2.816], [7.578, 10.565, 5.43], [1.783, 1.915, 6.247], [3.698, 0.472, 4.778], [1.084, 0.781, 10.548], [1.654, 4.873, 6.106], [6.801, 1.043, 7.825], [7.42, 8.917, 1.577], [7.762, 4.453, 5.236], [8.036, 7.965, 10.726], [2.396, 7.857, 5.904], [0.175, 4.135, 9.304], [0.348, 10.852, 1.671], [6.728, 7.897, 4.26], [4.561, 7.331, 7.827], [5.148, 2.731, 6.215], [6.539, 5.08, 2.191]], "Zr": [[7.649, 9.631, 3.48], [3.048, 6.167, 6.964]]}}, "run_times": ["melt and quench on the learned potential PET-MAD-S 1.6 (with VASP's single points, to correct its pressure), 6 runs (101 atoms): 15,364 to 27,440 s each on 4 vCPUs (AMD EPYC).", "r²SCAN+rVV10 relaxation in VASP, 6 runs (101 atoms): 1,217 to 2,106 s each on 16 vCPUs (AMD EPYC, Intel Xeon).", "r²SCAN response to a field in VASP, 4 runs (101 atoms): 2,104 to 6,891 s each on 16 vCPUs (AMD EPYC, Intel Xeon).", "r²SCAN+rVV10 force constants in VASP, 4 runs (101 atoms): 1,582 to 2,297 s each on 16 vCPUs (AMD EPYC, Intel Xeon).", "r²SCAN+rVV10 elastic constants in VASP, 6 runs (101 atoms): 2,239 to 5,949 s each on 16 vCPUs (AMD EPYC, Intel Xeon).", "HSE06 levels in VASP, 4 runs (101 atoms): 410 to 582 s each on 16 vCPUs (Intel Xeon).", "r²SCAN optical spectrum in VASP, 4 runs (101 atoms): 1,378 to 2,998 s each on 16 vCPUs (AMD EPYC, Intel Xeon)."]}